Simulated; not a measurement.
{"formula": "C4H4N4Cl2", "space_group": "P2_1/c", "property": "electric field gradients and quadrupole couplings", "method": {"name": "r²SCAN+rVV10", "program": "dft", "known_error": "In our tests on 74 crystals, 83 quadrupole couplings of various elements lay typically 10% from the measured ones, and within 25% four times in five, though small ones can be far off."}, "notes": ["The gradients are for atoms at rest. Vzz is the tensor's principal value of largest size. A coupling is the size of eQVzz/h, for the isotope's tabulated quadrupole moment Q (Stone, IAEA, INDC(NDS)-0833, 2021). A site's number counts its element's sites in the structure's order.", "Our tests had no ²H, and no ¹⁴N in a molecule. Where water or a CH₃, NH₃ or NH₄ group turns, a measured coupling is an average, and can be far smaller.", "The remaining notes are on the crystal's structure and ground state.", "In a crystal of molecules, the gap in r²SCAN+rVV10 was typically 35 to 45% narrower than by G₀W₀ in our tests."], "caution": "Some of these results are doubtful; see the notes after them.", "structure": {"cell": {"a": 3.617, "b": 14.491, "c": 6.559, "beta": 112.58}, "sites": [["C", "4e", 0.0898, 0.0563, 0.1814], ["C", "4e", 0.1743, 0.5812, 0.5321], ["H", "4e", -0.0086, 0.1618, 0.358], ["H", "4e", 0.3485, 0.0831, 0.5091], ["N", "4e", 0.1922, 0.1131, 0.36], ["N", "4e", 0.2605, 0.5273, 0.705], ["Cl", "4e", 0.3973, 0.6894, 0.5739]], "relaxed_in": "r²SCAN+rVV10", "starting_structure": "a measured one from the Crystallography Open Database"}, "values": {"sites": {"C1": {"Vzz_1e21_V_per_m2": 1.18, "asymmetry": 0.92}, "C2": {"Vzz_1e21_V_per_m2": 2.42, "asymmetry": 0.55}, "H1": {"Vzz_1e21_V_per_m2": 3.68, "asymmetry": 0.17, "isotope": "2H", "quadrupole_coupling_size_MHz": 0.255, "highest_NQR_line_MHz": 0.202}, "H2": {"Vzz_1e21_V_per_m2": 3.15, "asymmetry": 0.19, "isotope": "2H", "quadrupole_coupling_size_MHz": 0.218, "highest_NQR_line_MHz": 0.174}, "N1": {"Vzz_1e21_V_per_m2": -8.31, "asymmetry": 0.34, "isotope": "14N", "quadrupole_coupling_size_MHz": 4.11, "highest_NQR_line_MHz": 3.43}, "N2": {"Vzz_1e21_V_per_m2": -8.42, "asymmetry": 0.05, "isotope": "14N", "quadrupole_coupling_size_MHz": 4.16, "highest_NQR_line_MHz": 3.18}, "Cl": {"Vzz_1e21_V_per_m2": 34.2, "asymmetry": 0.14, "Vzz_axis": "towards a neighbouring C", "isotope": "35Cl", "quadrupole_coupling_size_MHz": 67.6, "highest_NQR_line_MHz": 33.9}}}, "ground_state": {"method": "r²SCAN+rVV10", "program": "dft", "energy_above_hull_meV_per_atom": 189, "magnetic_order": "none"}, "notes_on_the_results": {"notes": ["Among the atoms of Cl, Vzz lies along 2 different directions.", "By Löwdin's projections, Cl's p orbital along the axis of Vzz holds 1.27 electrons, and the two across it 1.93 each on average. These counts move charge from anions to cations, so they compare only between sites with like neighbours, and to about 0.03 electron. In our tests such counts followed large changes of a gradient, but not always those of about 10%.", "Where the asymmetry is near 1, Vzz's sign and axis say little.", "The remaining notes are on the crystal's structure and ground state.", "Its volume ends 5% smaller than in the measured structure from which it began. The calculation leaves out thermal and zero-point expansion."]}, "run_times": {"this_property": ["r²SCAN+rVV10 single point with electric field gradients (28 atoms, 120 k-points): 9 s on 16 vCPUs (AMD EPYC).", "r²SCAN+rVV10 single point (28 atoms, 120 k-points): 13 s on 16 vCPUs (AMD EPYC).", "Together these used 5.9 vCPU-minutes."]}}